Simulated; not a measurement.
{"material": "amorphous Si₅₈Mg₂₁P₂₁ oxide", "family": "silicate glasses and oxynitrides", "design": {"base": "Si", "second": "P", "second_percent": 21, "third": "Mg", "third_percent": 21, "fourth": null, "fourth_percent": 0, "nitrogen": 0}, "nominal_atomic_percent": {"Mg": 7.25, "O": 65.46, "P": 7.25, "Si": 20.03}, "method": "One cell of this glass, which learned potentials quenched from the melt and DFT then relaxed. One cell's values scatter about the glass's. Springs kept the hot anions from pairing. So fast a quench leaves more disorder than a real glass has, and the composition may really crystallise or unmix. VASP then calculated the cells in r²SCAN+rVV10 at one k-point, without spin. A cell counts as relaxed if no force is over 0.15 eV/Å. A learned potential proposes how the ions follow a strain or a field, and directions in which it slides are pinned. That can leave one cell's modulus a fifth too high. The moduli are Voigt's averages, an upper bound. Neighbours are counted within 1.32 times the cation's usual distance to its three nearest anions, and their means are over the cations. The mean bond length averages each kind of bond's median. The formation energy is from the elements' crystals and molecules, whose runs had their own cutoff and k-meshes, with no correction. The electrons' responses are plain r²SCAN's. The spectrum is of independent electrons on a finer mesh, with the empty bands raised by HSE06's shift. Tauc's line is fitted where α is 30,000 to 200,000 per cm, and no gap is given where it ends well below the cells' lowest transitions. The index is at 633 nm, from ε∞ in a finite field, with that spectrum's dispersion.", "check_against_measurements": {"summary": "Against measurements on dense films and bulk glasses of oxides and oxynitrides, this method's mean error, and its root-mean-square error in a change, were: density 1% low and 5% (45 cases); Young's modulus 18% low and 21% (29 cases); index 1% high and 3% (34 cases); dielectric constant κ 3% low and 37% (76 cases); Tauc gap 13% low and 23% (31 cases, and 1 with no value). Over amorphous materials of all sorts, they were 1% high and 2% for 50 bond lengths, and 1% high and 13% for 53 coordination numbers. No formation energy or thermal conductivity was compared.", "properties": {"density": {"bar": "met", "least_change_taken_as_resolved": "12%"}, "Young's modulus": {"bar": "missed, with an error in a change of 21% (23% among films), against a bar of 11% and 64% for predicting no change", "least_change_taken_as_resolved": "26%"}, "refractive index": {"bar": "missed, with an error in a change of 4.1% among films, against a bar of 3.5% and 19% for predicting no change", "least_change_taken_as_resolved": "7%"}, "dielectric constant κ": {"bar": "missed, with an error in a change of 37% (45% among films), against a bar of 15% and 90% for predicting no change", "least_change_taken_as_resolved": "57%"}, "Tauc gap": {"bar": "missed, with an error in a change of 23%, against a bar of 9% and 39% for predicting no change", "least_change_taken_as_resolved": "26%"}, "mean bond length": {"bar": "missed, with an error in a change of 2.7% among films, against a bar of 2% and 22% for predicting no change", "least_change_taken_as_resolved": "4%"}, "mean coordination number": {"bar": "missed, with an error in a change of 13% (15% among films), against a bar of 10% and 69% for predicting no change", "least_change_taken_as_resolved": "17%"}}}, "atoms_in_the_cell": {"Mg": 7, "O": 67, "P": 8, "Si": 20}, "density_g_per_cm3": 2.495, "youngs_modulus_gpa": 68.354, "mean_coordination": 4.114, "mean_bond_length_angstrom": 1.682, "formation_energy_ev_per_atom": -2.813, "bulk_modulus_gpa": 45.698, "shear_modulus_gpa": 27.326, "failures": [], "structure_from_the_learned_potential": {"cubic_cell_side_angstrom": 11.098, "positions_angstrom": {"Mg": [[7.518, 2.198, 5.426], [7.55, 8.285, 3.497], [6.679, 10.915, 0.663], [10.186, 0.669, 10.392], [4.904, 1.479, 6.869], [5.42, 9.11, 9.144], [10.756, 8.607, 3.066]], "O": [[0.037, 6.094, 8.331], [10.019, 6.011, 5.907], [3.826, 1.422, 2.85], [3.202, 1.677, 5.669], [8.349, 3.463, 8.494], [2.328, 6.768, 9.27], [6.345, 2.796, 6.836], [7.643, 5.018, 6.54], [5.883, 9.265, 4.444], [9.963, 9.779, 8.966], [3.486, 7.719, 0.138], [1.025, 0.101, 10.855], [0.868, 2.807, 5.059], [7.443, 9.206, 9.026], [6.855, 4.8, 1.979], [5.373, 9.511, 0.206], [9.162, 8.133, 10.575], [3.261, 4.197, 4.981], [4.453, 5.403, 2.747], [7.666, 0.18, 5.007], [2.504, 3.717, 2.568], [8.65, 4.793, 4.048], [1.497, 6.695, 6.148], [6.974, 2.772, 3.733], [8.886, 3.222, 1.982], [2.096, 6.106, 3.759], [9.566, 1.288, 8.714], [3.439, 10.161, 4.281], [11.072, 2.202, 2.664], [6.085, 4.722, 8.752], [9.205, 9.395, 3.974], [2.164, 3.549, 7.225], [2.447, 2.129, 0.596], [9.394, 10.261, 6.558], [6.631, 10.886, 2.575], [5.217, 7.204, 9.065], [1.472, 4.314, 9.62], [9.154, 2.294, 6.423], [7.728, 7.778, 1.676], [10.786, 3.322, 7.979], [3.53, 7.71, 4.966], [4.77, 3.237, 1.303], [7.763, 7.106, 4.923], [4.43, 2.209, 8.697], [4.416, 8.372, 2.522], [5.262, 11.039, 8.306], [11.084, 4.391, 1.584], [3.379, 9.067, 9.021], [1.543, 1.803, 9.15], [5.18, 0.694, 4.864], [5.098, 5.47, 0.062], [2.815, 9.933, 1.209], [8.593, 10.571, 10.845], [10.257, 0.672, 4.546], [0.102, 9.651, 1.587], [9.279, 5.805, 0.685], [10.921, 6.797, 2.308], [3.601, 0.388, 10.157], [1.723, 0.668, 3.909], [0.504, 6.199, 11.061], [1.364, 8.684, 10.485], [10.421, 2.343, 0.258], [10.67, 8.279, 7.107], [7.329, 6.363, 10.376], [0.698, 10.547, 7.414], [1.131, 8.351, 4.321], [5.981, 1.092, 10.47]], "P": [[2.725, 8.114, 9.928], [2.028, 7.27, 4.789], [10.558, 9.788, 7.467], [8.658, 9.407, 9.841], [4.908, 0.972, 9.418], [10.329, 2.986, 1.587], [9.432, 2.519, 7.88], [10.712, 5.87, 1.187]], "Si": [[3.145, 4.859, 3.507], [8.217, 7.067, 0.376], [8.452, 5.781, 5.358], [1.038, 5.84, 9.562], [9.19, 10.638, 4.967], [11.064, 6.733, 6.848], [3.403, 2.569, 1.813], [2.222, 1.15, 10.446], [0.433, 1.55, 4.11], [3.396, 0.697, 4.256], [1.301, 9.81, 0.62], [5.316, 4.755, 1.477], [4.327, 8.87, 4.054], [7.009, 4.018, 7.654], [4.135, 8.963, 1.029], [5.866, 5.98, 9.778], [7.752, 3.918, 3.015], [6.309, 10.902, 4.107], [1.223, 3.205, 8.477], [2.337, 3.072, 5.71]]}}, "structure_relaxed_by_dft": {"cubic_cell_side_angstrom": 11.094, "positions_angstrom": {"Mg": [[7.534, 2.2, 5.422], [7.536, 8.305, 3.474], [6.687, 10.896, 0.666], [10.19, 0.658, 10.398], [4.902, 1.474, 6.872], [5.416, 9.112, 9.126], [10.752, 8.602, 3.066]], "O": [[0.037, 6.092, 8.327], [10.005, 6.024, 5.898], [3.828, 1.429, 2.855], [3.194, 1.679, 5.674], [8.351, 3.473, 8.48], [2.328, 6.766, 9.278], [6.351, 2.786, 6.827], [7.64, 5.01, 6.51], [5.878, 9.263, 4.474], [9.951, 9.778, 8.956], [3.482, 7.71, 0.148], [1.027, 0.091, 10.841], [0.864, 2.82, 5.059], [7.437, 9.204, 9.038], [6.852, 4.79, 1.984], [5.372, 9.503, 0.205], [9.166, 8.128, 10.563], [3.262, 4.197, 4.972], [4.449, 5.405, 2.739], [7.663, 0.182, 5.007], [2.49, 3.721, 2.56], [8.667, 4.76, 4.037], [1.491, 6.686, 6.141], [6.996, 2.735, 3.713], [8.882, 3.223, 1.944], [2.098, 6.117, 3.756], [9.548, 1.296, 8.733], [3.431, 10.161, 4.272], [11.046, 2.218, 2.677], [6.088, 4.729, 8.732], [9.201, 9.385, 3.976], [2.162, 3.562, 7.225], [2.436, 2.118, 0.599], [9.39, 10.247, 6.556], [6.622, 10.848, 2.585], [5.204, 7.206, 9.067], [1.473, 4.312, 9.626], [9.16, 2.281, 6.433], [7.698, 7.792, 1.65], [10.781, 3.316, 7.989], [3.518, 7.713, 4.976], [4.759, 3.241, 1.296], [7.748, 7.083, 4.865], [4.449, 2.209, 8.701], [4.422, 8.366, 2.534], [5.27, 11.034, 8.317], [11.067, 4.393, 1.579], [3.375, 9.063, 9.03], [1.546, 1.799, 9.14], [5.171, 0.696, 4.876], [5.108, 5.469, 0.058], [2.812, 9.922, 1.218], [8.596, 10.56, 10.849], [10.251, 0.676, 4.553], [0.088, 9.646, 1.58], [9.27, 5.817, 0.698], [10.93, 6.794, 2.31], [3.608, 0.393, 10.153], [1.721, 0.681, 3.903], [0.491, 6.195, 11.057], [1.367, 8.672, 10.49], [10.446, 2.329, 0.26], [10.687, 8.288, 7.108], [7.335, 6.356, 10.352], [0.691, 10.563, 7.42], [1.123, 8.351, 4.325], [5.981, 1.088, 10.48]], "P": [[2.726, 8.108, 9.934], [2.02, 7.273, 4.79], [10.558, 9.79, 7.466], [8.658, 9.402, 9.839], [4.914, 0.972, 9.425], [10.33, 2.984, 1.578], [9.432, 2.517, 7.887], [10.706, 5.873, 1.189]], "Si": [[3.136, 4.863, 3.499], [8.208, 7.069, 0.362], [8.452, 5.772, 5.329], [1.036, 5.838, 9.562], [9.187, 10.632, 4.967], [11.057, 6.737, 6.844], [3.393, 2.568, 1.811], [2.221, 1.145, 10.438], [0.427, 1.559, 4.112], [3.392, 0.703, 4.26], [1.298, 9.804, 0.622], [5.316, 4.753, 1.474], [4.323, 8.87, 4.067], [7.009, 4.021, 7.636], [4.136, 8.954, 1.039], [5.864, 5.977, 9.765], [7.76, 3.897, 2.998], [6.301, 10.899, 4.121], [1.227, 3.206, 8.478], [2.336, 3.079, 5.711]]}}, "run_times": ["melt and quench on the learned potential PET-MAD-S 1.6 (with VASP's single points, to correct its pressure), 6 runs (97 to 102 atoms): 3,593 to 5,179 s each on 4 vCPUs (AMD EPYC, Intel Xeon).", "r²SCAN+rVV10 relaxation in VASP, 6 runs (97 to 102 atoms): 226 to 1,052 s each on 16 vCPUs (AMD EPYC, Intel Xeon).", "r²SCAN response to a field in VASP, 4 runs (97 to 102 atoms): 725 to 3,517 s each on 16 vCPUs (AMD EPYC, Intel Xeon).", "r²SCAN response to a field in VASP (again, by damped steps, as the Born charges had missed their sum rule) (102 atoms): 2,320 s on 16 vCPUs (AMD EPYC).", "r²SCAN+rVV10 force constants in VASP, 4 runs (97 to 102 atoms): 515 to 701 s each on 16 vCPUs (AMD EPYC).", "r²SCAN+rVV10 elastic constants in VASP, 6 runs (97 to 102 atoms): 815 to 1,233 s each on 16 vCPUs (AMD EPYC, Intel Xeon).", "HSE06 levels in VASP, 4 runs (97 to 102 atoms): 97 to 170 s each on 16 vCPUs (AMD EPYC, Intel Xeon).", "r²SCAN optical spectrum in VASP, 4 runs (97 to 102 atoms): 367 to 594 s each on 16 vCPUs (AMD EPYC)."]}